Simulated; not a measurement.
{"formula": "Na4HgSb2", "space_group": "R-3m", "property": "refractive index and optical absorption", "method": {"name": "r²SCAN+rVV10 by independent particles, moved to HSE06's gap, without excitons, local fields, phonons or spin–orbit coupling", "program": "dft", "known_error": "In our tests on 54 crystals with direct gaps over 1.2 eV, it missed the refractive index measured below the gap by 3% on average, while Abbe numbers were about a quarter too high, and absorption near the edge was often only half the measured."}, "notes": ["If p, d or f levels of Hg and Sb form a band edge, spin–orbit coupling mixes them, which can brighten a weak or forbidden transition, though not one that parity forbids, and can shrink the spread between polarisations.", "The onsets share the error of HSE06's gap. In our tests on 150 semiconductors to which it gave 1 to 4 eV, HSE06 missed the measured gap by 0.3 eV on average, and was up to about 1 eV too narrow in ionic ones.", "The remaining notes are on the crystal's structure and ground state.", "Without spin–orbit coupling, a narrow gap in r²SCAN+rVV10 of a compound of Sb, Te, Hg or Tl can be too wide as well as too narrow.", "With spin–orbit coupling a gap in r²SCAN+rVV10 is usually too narrow, so it needn't be nearer the real one than the gap without."], "caution": "Some of these results are doubtful; see the notes after them.", "structure": {"cell": {"a": 5.357, "c": 27.924}, "sites": [["Na", "6c", 0, 0, 0.2086], ["Na", "6c", 0, 0, 0.4], ["Hg", "3a", 0, 0, 0], ["Sb", "6c", 0, 0, 0.095]], "relaxed_in": "r²SCAN+rVV10", "starting_structure": "a calculated one from the Open Quantum Materials Database"}, "values": {"refractive_index_at_long_wavelengths": 2.65, "electronic_permittivity": 7.03, "refractive_index_at_589_nm": 3.41, "refractive_index_at_589_nm_by_polarisation": {"across c": 2.61, "along c": 4.62}, "birefringence_at_long_wavelengths": 0.953, "birefringence_at_589_nm": 2.006, "abbe_number": null, "onset_of_direct_absorption_at_1_per_μm_eV": 1.82, "onset_above_band_gap_eV": 0.56, "onset_of_direct_absorption_at_10_per_μm_eV": 2.33, "direct_absorption_at_589_nm_per_μm": 3.5, "efficiency_of_an_ideal_solar_cell_0.5_μm_thick_by_direct_absorption_percent": 18.4}, "ground_state": {"method": "r²SCAN+rVV10", "program": "dft", "energy_above_hull_meV_per_atom": 24, "magnetic_order": "none"}, "notes_on_the_results": {"notes": ["Every transition is moved up by 0.26 eV, which makes the least direct gap 1.48 eV, as in HSE06. The band gap in HSE06 is 1.27 eV, and without phonons nothing is absorbed between the two.", "The transition across r²SCAN+rVV10's least direct gap, at Γ, is forbidden or nearly so: its Kane energy 2|p|²/m is under 0.01 eV. The first transition at that point whose mean Kane energy is 1 eV or more lies 0.35 eV higher.", "Direct absorption that is under 1 per μm, but can still matter in a thick piece, begins at the least direct gap of 1.48 eV.", "Some polarisation reaches 1 per μm at 1.79 eV, and at 1.90 eV all of them do, a spread of 0.11 eV. By axis, it is first reached at 1.79 eV across c and 1.90 eV along c.", "Up to 8 eV, the mean ε₂, smoothed by 0.1 eV, has peaks of 11 at 2.7 eV, 10 at 3.5 eV, 16 at 4.1 eV and 5.2 at 5.6 eV.", "Light of 589 nm lies above the direct gap, so the index there is the real part of a complex one, which we haven't tested and which can change fast with the wavelength. The mean index rises by 0.5688 from 656 to 486 nm, for an Abbe number of 4.3, which doesn't count, since the crystal absorbs at or near those wavelengths.", "Sunlight (AM1.5G) offers 36.9 mA/cm² above the band gap of 1.27 eV, of which a film 500 nm thick on a mirror, with no reflection at its front, absorbs 20.9 by direct transitions. With only the radiative loss of a perfect absorber with that gap, a film's efficiency would be 18.4%.", "Spin–orbit coupling, which is left out, narrows the least direct gap by 0.18 eV, and may move the onsets by as much. The absorption at 589 nm could then be much stronger."]}, "run_times": {"this_property": ["HSE06 single point with band energies (7 atoms, 64 k-points, bands at 4 k-points): 26 s on 16 vCPUs (Intel Xeon).", "r²SCAN+rVV10 single point with independent-particle optics (7 atoms, 81 k-points, 84 bands, k·p interpolation between the k-points): 69 s on 4 vCPUs (Intel Xeon).", "r²SCAN+rVV10 single point with independent-particle optics (7 atoms, 81 k-points, 1 k-point for the optics, 13 empty bands): 33 s on 4 vCPUs (Intel Xeon).", "Together these used 14 vCPU-minutes."]}}